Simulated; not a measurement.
{"formula": "CaCr2B6", "space_group": "Immm", "property": "magnetic moments under pressure", "method": {"name": "r²SCAN, from cells of slightly less and more volume with the shape and atoms relaxed, at 0 K", "program": "dft", "known_error": "In our tests of r²SCAN on three strongly magnetic metals, the net moment's fall with pressure was within 12% of the measured one in two of them, but three times too small in YFe₂, and in 29 crystals whose d ln m/d ln V was 1 or more, another meta-GGA found no magnetic order in half, and typically differed by a factor of two in the rest."}, "notes": ["The remaining notes are on the crystal's structure and ground state.", "r²SCAN puts the magnetic metals Cr, Fe and Co too low in energy beside many of their compounds, so one that has been made can seem unstable, most of all where that element is among its competing phases.", "r²SCAN can give a metal moments that are too large, or that the real one lacks, and can choose the wrong order."], "values": {"log_moment_slope_with_log_volume": 5.01, "hydrostatic_bulk_modulus_GPa": 184}, "structure": {"cell": {"a": 3.057, "b": 6.596, "c": 8.272}, "sites": [["Ca", "2a", 0, 0, 0], ["Cr", "4j", 0.5, 0, 0.3438], ["B", "4h", 0, 0.1376, 0.5], ["B", "8l", 0, 0.2353, 0.3026]], "relaxed_in": "r²SCAN", "starting_structure": "a calculated one from the Open Quantum Materials Database"}, "ground_state": {"method": "r²SCAN", "program": "dft", "energy_above_hull_meV_per_atom": 9, "magnetic_order": "antiferromagnetic"}, "notes_on_the_results": {"notes": ["With 2% less and more volume (steps of 0.02 in ln V), and the shape and atoms relaxed, in the same magnetic order, the pressure changes by +3.82 and −3.53 GPa, which is a bulk modulus of 184 GPa. Each 1% of volume changes a by 0.36%, b by 0.40% and c by 0.24%.", "The integral of the spin density's size, which is 0.33 μB per atom, changes by −10.36% when squeezed and by +9.70% when stretched, so d ln m/d ln V is 5.01."]}, "run_times": {"this_property": ["r²SCAN relaxation in a fixed cell, 7 runs (18 atoms, 504 k-points, spin-polarised): from 20 s (1 step) to 40 s (4 steps) on 16 vCPUs (AMD EPYC), summing to 3.7 min."]}}